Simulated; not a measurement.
{"series": "Reduction of Mo(V) with n × chloride, at a net charge of 0, to Mo(IV), with no proton", "what_changes": "the number of ligands, n", "about": "These values are gathered from the members' own records, and the series may have further members that aren't given here. A pair of members is compared in the methods that have both. The methods disagree on it if two put it in opposite orders, each by more than any stated margin, and it's otherwise too close to tell if one is within that margin. Signs are counted likewise. A percentage is null where the mean size is within the margin. Agreement between methods doesn't show that they're right.", "quantities": [{"quantity": "standard potential against the hydrogen electrode, in V, with 12 outer waters", "methods_and_checks": ["Single points in def2-TZVPD and SMD water, with any CCSD(T) in a local approximation (DLPNO) and near its basis limit, on B3LYP-D4's structures and vibrations of the lowest forms that a learned potential proposed, at 25 °C. Any CCSD(T) has ωB97M-V's outer waters. All methods share their arrangements, which scatter by about 6 kJ/mol a solute, so small differences between members may be chance. Against 76 potentials that were measured, or follow from measured constants, ωB97M-V's values with 12 outer waters were 0.20 V off on average (34% of their mean size), with a mean error of +0.12. The other methods' average misses were: PBE0-D3(BJ) 0.19, r²SCAN-D4 0.31, CCSD(T) 0.08 (on 12). Between like-charged cases that differ only in the ion or the ligand, the 104 changes were off by 35% of their measured mean size, and 96% of the 83 of 0.2 V or more had the right sign. Within one oxidation state, the 46 changes were off by 14% of their measured mean size, and 100% of the 35 of 0.2 V or more had the right sign. The check of ωB97M-V, whose marks were 0.3 V, 50% and 85%, was passed."], "members": [{"member": "n = 1", "note": "[MoOCl(OH)₂(H₂O)₂] + e⁻ ⇌ [MoCl(OH)₄(H₂O)]⁻.", "ωB97M-V": -0.36, "PBE0-D3(BJ)": -0.41, "r²SCAN-D4": -0.62}, {"member": "n = 2", "note": "[MoOCl₂(OH)(H₂O)₂] + e⁻ ⇌ [MoCl₂(OH)₃(H₂O)]⁻.", "ωB97M-V": -0.18, "PBE0-D3(BJ)": -0.24, "r²SCAN-D4": -0.43}, {"member": "n = 5", "note": "[MoCl₅(H₂O)] + e⁻ ⇌ [MoCl₅(H₂O)]⁻. Its record lists a doubt.", "ωB97M-V": 1.97, "PBE0-D3(BJ)": 1.6, "r²SCAN-D4": 1.23}], "agreement": {"margin": 0.05, "all methods": {"on_each_member's_sign": {"agree": 3, "disagree": 0}, "on_each_pair's_order": {"agree": 3, "disagree": 0}}, "PBE0-D3(BJ) against ωB97M-V": {"on_each_member's_sign": {"agree": 3, "disagree": 0}, "on_each_pair's_order": {"agree": 3, "disagree": 0}, "mean_difference": -0.16, "mean_absolute_difference_as_percent_of_the_mean_size": 19.1, "mean_absolute_difference_in_changes_between_members_as_percent_of_their_mean_size": 13.7}, "r²SCAN-D4 against ωB97M-V": {"on_each_member's_sign": {"agree": 3, "disagree": 0}, "on_each_pair's_order": {"agree": 3, "disagree": 0}, "mean_difference": -0.417, "mean_absolute_difference_as_percent_of_the_mean_size": 49.8, "mean_absolute_difference_in_changes_between_members_as_percent_of_their_mean_size": 21.0}}}, {"quantity": "standard potential against the hydrogen electrode, in V, with no outer waters", "methods_and_checks": ["Single points in def2-TZVPD and SMD water, with any CCSD(T) in a local approximation (DLPNO) and near its basis limit, on B3LYP-D4's structures and vibrations of the lowest forms that a learned potential proposed, at 25 °C. Each species' form was chosen by ωB97M-V, allowing for outer waters, and so needn't be its lowest without them, or in another method. Against 76 potentials that were measured, or follow from measured constants, ωB97M-V's values with no outer waters were 0.47 V off on average (83% of their mean size), with a mean error of +0.43. The other methods' average misses were: PBE0-D3(BJ) 0.36, r²SCAN-D4 0.27, LC-ωPBE-D3(BJ) 0.44, CCSD(T) 0.29 (on 12). Between like-charged cases that differ only in the ion or the ligand, the 104 changes were off by 29% of their measured mean size, and 99% of the 83 of 0.2 V or more had the right sign. Within one oxidation state, the 46 changes were off by 18% of their measured mean size, and 100% of the 35 of 0.2 V or more had the right sign. The check of ωB97M-V, whose marks were 0.3 V, 50% and 85%, was missed."], "members": [{"member": "n = 1", "note": "[MoOCl(OH)₂(H₂O)₂] + e⁻ ⇌ [MoCl(OH)₄(H₂O)]⁻.", "ωB97M-V": -0.39, "PBE0-D3(BJ)": -0.64, "r²SCAN-D4": -0.83, "LC-ωPBE-D3(BJ)": -0.5}, {"member": "n = 2", "note": "[MoOCl₂(OH)(H₂O)₂] + e⁻ ⇌ [MoCl₂(OH)₃(H₂O)]⁻.", "ωB97M-V": 0.03, "PBE0-D3(BJ)": -0.22, "r²SCAN-D4": -0.39, "LC-ωPBE-D3(BJ)": -0.09}, {"member": "n = 5", "note": "[MoCl₅(H₂O)] + e⁻ ⇌ [MoCl₅(H₂O)]⁻. Its record lists a doubt.", "ωB97M-V": 2.03, "PBE0-D3(BJ)": 1.56, "r²SCAN-D4": 1.27, "LC-ωPBE-D3(BJ)": 2.02}], "agreement": {"margin": 0.05, "all methods": {"on_each_member's_sign": {"agree": 2, "disagree": 0, "too_close_to_tell": 1}, "on_each_pair's_order": {"agree": 3, "disagree": 0}}, "PBE0-D3(BJ) against ωB97M-V": {"on_each_member's_sign": {"agree": 2, "disagree": 0, "too_close_to_tell": 1}, "on_each_pair's_order": {"agree": 3, "disagree": 0}, "mean_difference": -0.323, "mean_absolute_difference_as_percent_of_the_mean_size": 39.6, "mean_absolute_difference_in_changes_between_members_as_percent_of_their_mean_size": 9.1}, "r²SCAN-D4 against ωB97M-V": {"on_each_member's_sign": {"agree": 2, "disagree": 0, "too_close_to_tell": 1}, "on_each_pair's_order": {"agree": 3, "disagree": 0}, "mean_difference": -0.54, "mean_absolute_difference_as_percent_of_the_mean_size": 66.1, "mean_absolute_difference_in_changes_between_members_as_percent_of_their_mean_size": 14.0}, "LC-ωPBE-D3(BJ) against ωB97M-V": {"on_each_member's_sign": {"agree": 2, "disagree": 0, "too_close_to_tell": 1}, "on_each_pair's_order": {"agree": 3, "disagree": 0}, "mean_difference": -0.08, "mean_absolute_difference_as_percent_of_the_mean_size": 9.8, "mean_absolute_difference_in_changes_between_members_as_percent_of_their_mean_size": 4.5}}}]}